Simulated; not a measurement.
{"material": "amorphous SiO₂/largely crystalline HfO₂ with an oxide layer of 50% Ba and 50% Tl, at 10.9×10¹⁴ cations/cm²", "family": "thinner and thicker dipole layers between amorphous silica and largely crystalline hafnia", "design": {"dopant": "Tl", "codopant": "Ba", "share": 50, "cations": 12}, "added_cations_1e14_per_cm2": {"Ba": 5.44, "Tl": 5.44}, "method": "Learned potentials made this structure. NEP89 quenched the two films, and PET-MAD relaxed them, and then, with every mass set to 25 u, melted the middle of the stack at 5000 K, held it at 3200 K for 4.5 ps, cooled it to 1400 K in 9 ps and then to 100 K, and relaxed it. r²SCAN at 500 eV (PAW, Γ point, dipole correction) then relaxed it for up to 12 steps, towards 0.12 eV/Å. Atoms tagged 0 stayed where the potentials put them, and those tagged 2 moved as one body. The undoped stacks' and crystalline oxides' values were calculated beforehand in the DFT code, with the same PAW files. A threshold shift is the vacuum step of a blank, which is the same stack with a layer of HfO₂, less this stack's. The blank's layer has as many cations as this one. What HSE06 adds to the blank is taken from a blank with eight. No cell was tested for whether bonds still join the silica to the hafnia.", "check_against_measurements": "At this dose the method failed its check. With La, Al and Y, mean shifts from the blank were 0.37 V off, where predicting no shift gives 0.29, though the three came out in the measured order. From the stack with no layer, which wasn't the check's zero, they were 0.20 V off. The measured values were interpolated or scaled from other doses, and the other elements and quantities are unchecked at this one. No measured shift was compared for Ba. No measured shift was compared for Tl.", "limits": "There is no silicon channel, gate metal or fixed charge, and the layer was put at the interface by hand. The potentials have no explicit long-range electrostatics. PET-MAD's energies favour large dipoles more than r²SCAN's do, so it probably exaggerates differences between layers. The slab's free faces can set its gap. The melt's height is fixed by an assumed volume for each oxide, which the added thickness mostly repeats.", "note": "This is one small glass. Its step scatters from glass to glass by 0.6 to 1.2 V, depending on the layer, so only the mean of many is a prediction. A state's shares are as the DFT code divides it among the atoms, and another division would give other shares.", "zero_of_the_shifts": "The blank only adds HfO₂ to HfO₂, which should shift nothing, yet its vacuum step lies 0.41 ± 0.05 V from that of the stack with no layer, for an unknown cause. So the zero of these shifts is unsure by about that much, and those from the blank were mostly more negative than the measured ones.", "threshold_shift_of_all_cells_V": {"mean": -1.543, "standard_error": 0.081, "cells": 124, "mean_from_the_stack_with_no_layer": -1.138}, "r2SCAN": {"vacuum_step_hafnia_less_silica_eV": 0.256, "slab_gap_eV": 2.706, "highest_filled_state_shares": {"O": 0.59, "Si": 0.0, "Hf": 0.04, "Ba": 0.0, "Tl": 0.37}, "lowest_empty_state_shares": {"O": 0.32, "Si": 0.0, "Hf": 0.03, "Ba": 0.08, "Tl": 0.57}, "threshold_shift_V": -0.35, "largest_force_left_eV_per_angstrom": 0.119, "dopants": {"Ba": {"effective_coordination_number": 5.41, "oxygen_bond_angstrom": 2.716, "share_of_its_oxygens_on_Si": 0.38, "share_of_its_oxygens_on_Hf": 0.58}, "Tl": {"effective_coordination_number": 3.09, "oxygen_bond_angstrom": 2.528, "share_of_its_oxygens_on_Si": 0.16, "share_of_its_oxygens_on_Hf": 0.79}}, "Si_O_Si_bridges": 46, "oxygens_on_one_Si": 4, "O_O_bonds": 0}, "HSE06_on_that_structure": {"vacuum_step_hafnia_less_silica_eV": 0.197, "slab_gap_eV": 3.312}, "structure_from_the_learned_potentials": {"cell_angstrom": [10.5, 10.5, 31.0], "elements": "O O O O Si O O Si O O O Si O O Si O O Si O O O O O O O O O O Si O Si O Si O O Si O Si O O O O Si O Si O O Si O O Si Si Si O O Si O O O O O Si Si O Si Si O Si Si Si O O O O O O O O O O O Hf Hf O Hf Hf O O O O O O O O O O O O O Hf O Hf O Hf O O O Hf O O O O Hf O O O O O Hf O Hf O Hf Hf Hf Hf Hf Hf Hf Hf O O O Hf Hf O O Hf O O O Hf O Hf O O Ba O Tl Tl Tl O O Tl O Tl Ba O Ba Ba O Ba Tl O Ba", "tags": "101111010100111100110011010010011000100010010101010101110000000101001001112111112221212111222121222222121211122211112212112111112122122222221112111111111111111111111", "positions_angstrom": [[1.072, 1.838, 10.093], [8.316, 8.392, 5.531], [6.369, 3.452, 9.821], [1.463, 0.137, 12.109], [1.217, 1.693, 11.711], [8.148, 7.647, 12.141], [6.318, 6.711, 5.353], [4.145, 2.246, 11.824], [1.421, 1.264, 5.606], [4.799, 1.391, 12.98], [6.534, 1.057, 6.032], [5.37, 5.598, 6.044], [5.004, 9.545, 10.446], [4.338, 5.081, 9.65], [8.954, 8.88, 11.455], [10.348, 2.021, 12.518], [9.181, 1.003, 5.673], [1.27, 0.757, 8.904], [7.862, 2.299, 11.852], [8.402, 1.377, 14.289], [0.269, 9.429, 5.807], [5.67, 9.144, 5.839], [8.713, 10.308, 12.186], [3.596, 7.483, 9.285], [2.613, 5.385, 7.648], [6.653, 5.604, 11.142], [7.86, 4.992, 8.209], [8.038, 2.604, 7.389], [5.531, 4.578, 10.598], [3.978, 0.631, 5.807], [2.709, 4.539, 6.263], [9.168, 5.97, 10.348], [4.098, 8.143, 10.713], [3.137, 3.019, 6.56], [5.168, 0.045, 8.105], [8.206, 8.943, 8.432], [1.243, 9.802, 9.61], [0.126, 0.5, 6.19], [1.202, 4.577, 5.671], [2.591, 0.856, 7.977], [2.527, 2.538, 12.146], [9.595, 8.329, 7.853], [6.825, 8.054, 6.114], [4.849, 7.374, 11.864], [2.78, 1.459, 6.476], [6.884, 1.05, 9.904], [8.992, 4.563, 5.869], [8.134, 6.031, 11.664], [10.44, 6.802, 5.879], [4.792, 3.781, 11.828], [10.389, 5.257, 6.352], [1.357, 9.338, 11.146], [3.793, 6.082, 8.488], [0.023, 8.502, 11.541], [8.98, 3.39, 9.779], [8.854, 1.358, 12.759], [3.939, 5.173, 5.376], [8.042, 10.459, 7.866], [7.034, 8.044, 7.743], [0.086, 0.824, 7.802], [4.993, 6.322, 7.445], [9.786, 8.22, 6.238], [7.77, 4.099, 6.859], [8.276, 8.982, 10.01], [9.235, 4.966, 9.078], [5.351, 0.459, 9.662], [6.305, 4.276, 6.201], [5.329, 0.082, 6.482], [7.621, 2.532, 10.237], [7.97, 1.132, 6.754], [10.423, 5.112, 7.986], [2.669, 8.513, 11.423], [4.485, 7.384, 22.02], [9.626, 3.636, 22.022], [5.816, 7.11, 25.593], [10.016, 7.049, 21.955], [4.644, 3.654, 21.885], [2.099, 5.912, 20.584], [4.464, 4.674, 14.871], [9.338, 9.135, 19.752], [8.579, 1.858, 23.831], [1.859, 8.855, 25.22], [4.445, 0.106, 24.12], [6.976, 4.609, 19.353], [9.692, 3.608, 24.12], [3.253, 3.979, 20.317], [5.857, 5.353, 23.637], [7.049, 3.036, 21.478], [1.649, 3.534, 21.318], [4.611, 5.561, 20.035], [8.258, 7.104, 25.646], [3.006, 0.106, 25.644], [3.33, 5.356, 23.832], [6.362, 1.43, 19.227], [0.565, 7.108, 25.592], [2.502, 4.243, 18.322], [5.816, 3.606, 25.595], [0.608, 8.854, 23.634], [3.007, 3.606, 25.647], [1.858, 5.356, 25.219], [8.258, 0.105, 25.644], [7.111, 8.855, 25.221], [3.89, 2.108, 19.955], [1.859, 1.854, 25.22], [1.815, 8.685, 20.612], [0.607, 5.356, 23.633], [9.125, 1.767, 19.682], [3.406, 7.509, 20.27], [2.903, 7.143, 18.318], [3.329, 1.857, 23.831], [8.581, 8.855, 23.83], [8.578, 5.357, 23.83], [0.015, 8.882, 21.34], [5.009, 8.731, 19.81], [10.247, 5.424, 19.592], [7.004, 6.984, 21.141], [8.257, 3.607, 25.647], [5.857, 1.848, 23.638], [1.35, 5.875, 18.411], [0.606, 1.847, 23.636], [7.597, 10.406, 15.964], [7.207, 0.069, 21.141], [7.109, 1.854, 25.222], [6.025, 8.748, 21.532], [7.319, 3.103, 17.961], [0.398, 5.157, 21.461], [8.71, 1.935, 21.563], [6.222, 5.098, 21.175], [4.444, 3.607, 24.124], [5.502, 1.688, 21.133], [3.007, 7.105, 25.645], [5.857, 8.854, 23.637], [4.691, 0.043, 21.995], [9.695, 0.107, 24.118], [7.11, 5.356, 25.222], [3.329, 8.856, 23.83], [0.566, 3.608, 25.589], [4.444, 7.108, 24.121], [5.817, 0.107, 25.593], [0.566, 0.106, 25.592], [8.072, 4.402, 16.67], [7.999, 0.119, 19.127], [8.414, 8.94, 14.985], [9.695, 7.106, 24.118], [0.235, 6.422, 16.936], [4.307, 1.544, 10.334], [8.359, 6.8, 18.579], [8.296, 1.319, 17.295], [3.137, 5.67, 13.374], [2.001, 1.017, 21.605], [0.968, 9.895, 15.367], [9.782, 0.178, 22.042], [5.771, 0.045, 15.388], [4.495, 10.455, 18.165], [1.373, 1.452, 16.026], [1.118, 1.724, 18.47], [5.956, 9.428, 13.122], [7.324, 9.375, 17.709], [4.773, 5.481, 17.252], [3.901, 2.054, 15.43], [8.544, 5.24, 12.969], [6.812, 3.76, 14.335], [10.377, 3.209, 15.41], [5.681, 3.052, 16.965], [9.734, 6.839, 14.715]]}, "structure_after_r2SCAN": {"cell_angstrom": [10.5, 10.5, 31.0], "elements": "O O O O Si O O Si O O O Si O O Si O O Si O O O O O O O O O O Si O Si O Si O O Si O Si O O O O Si O Si O O Si O O Si Si Si O O Si O O O O O Si Si O Si Si O Si Si Si O O O O O O O O O O O Hf Hf O Hf Hf O O O O O O O O O O O O O Hf O Hf O Hf O O O Hf O O O O Hf O O O O O Hf O Hf O Hf Hf Hf Hf Hf Hf Hf Hf O O O Hf Hf O O Hf O O O Hf O Hf O O Ba O Tl Tl Tl O O Tl O Tl Ba O Ba Ba O Ba Tl O Ba", "tags": "101111010100111100110011010010011000100010010101010101110000000101001001112111112221212111222121222222121211122211112212112111112122122222221112111111111111111111111", "positions_angstrom": [[1.093, 1.861, 10.063], [8.316, 8.392, 5.531], [6.373, 3.466, 9.78], [1.483, 0.163, 12.071], [1.248, 1.721, 11.682], [8.149, 7.657, 12.118], [6.318, 6.711, 5.353], [4.166, 2.257, 11.83], [1.421, 1.264, 5.606], [4.799, 1.43, 13.014], [6.534, 1.057, 6.032], [5.37, 5.598, 6.044], [5.051, 9.535, 10.439], [4.346, 5.078, 9.638], [8.962, 8.891, 11.455], [10.37, 2.07, 12.449], [9.181, 1.003, 5.673], [1.27, 0.757, 8.904], [7.864, 2.318, 11.825], [8.499, 1.432, 14.238], [0.269, 9.429, 5.807], [5.67, 9.144, 5.839], [8.756, 10.348, 12.134], [3.611, 7.49, 9.272], [2.613, 5.385, 7.648], [6.682, 5.607, 11.117], [7.86, 4.992, 8.209], [8.038, 2.604, 7.389], [5.548, 4.588, 10.583], [3.978, 0.631, 5.807], [2.709, 4.539, 6.263], [9.184, 5.99, 10.322], [4.126, 8.151, 10.703], [3.137, 3.019, 6.56], [5.168, 0.045, 8.105], [8.206, 8.943, 8.432], [1.246, 9.803, 9.594], [0.126, 0.5, 6.19], [1.202, 4.577, 5.671], [2.591, 0.856, 7.977], [2.55, 2.568, 12.114], [9.595, 8.329, 7.853], [6.825, 8.054, 6.114], [4.859, 7.347, 11.84], [2.78, 1.459, 6.476], [6.897, 1.068, 9.87], [8.992, 4.563, 5.869], [8.159, 6.047, 11.645], [10.44, 6.802, 5.879], [4.834, 3.777, 11.81], [10.389, 5.257, 6.352], [1.371, 9.346, 11.135], [3.793, 6.082, 8.488], [0.033, 8.517, 11.517], [8.988, 3.396, 9.758], [8.893, 1.391, 12.696], [3.939, 5.173, 5.376], [8.042, 10.459, 7.866], [7.034, 8.044, 7.743], [0.086, 0.824, 7.802], [4.993, 6.322, 7.445], [9.786, 8.22, 6.238], [7.77, 4.099, 6.859], [8.28, 8.989, 10.004], [9.235, 4.966, 9.078], [5.372, 0.456, 9.669], [6.305, 4.276, 6.201], [5.329, 0.082, 6.482], [7.62, 2.55, 10.213], [7.97, 1.132, 6.754], [10.423, 5.112, 7.986], [2.698, 8.544, 11.403], [4.888, 7.758, 21.862], [10.064, 4.027, 21.859], [6.246, 7.497, 25.438], [10.446, 7.444, 21.777], [5.058, 4.05, 21.72], [2.5, 6.282, 20.403], [4.626, 4.953, 14.768], [9.795, 9.551, 19.598], [9.009, 2.245, 23.675], [2.289, 9.242, 25.064], [4.875, 0.494, 23.964], [7.334, 4.952, 19.208], [10.122, 3.995, 23.964], [3.659, 4.348, 20.128], [6.287, 5.74, 23.482], [7.479, 3.424, 21.354], [2.085, 3.91, 21.175], [5.007, 5.942, 19.862], [8.688, 7.491, 25.49], [3.436, 0.493, 25.488], [3.76, 5.744, 23.676], [6.774, 1.848, 19.104], [0.995, 7.495, 25.436], [2.873, 4.588, 18.148], [6.246, 3.993, 25.439], [1.038, 9.241, 23.479], [3.436, 3.993, 25.492], [2.288, 5.743, 25.064], [8.687, 0.492, 25.488], [7.541, 9.242, 25.065], [4.303, 2.469, 19.834], [2.289, 2.241, 25.064], [2.244, 9.063, 20.459], [1.037, 5.744, 23.478], [9.549, 2.148, 19.514], [3.813, 7.859, 20.099], [3.282, 7.51, 18.138], [3.759, 2.244, 23.675], [9.011, 9.242, 23.675], [9.008, 5.744, 23.674], [0.458, 9.282, 21.204], [5.406, 9.091, 19.654], [10.652, 5.756, 19.447], [7.402, 7.352, 20.994], [8.687, 3.995, 25.491], [6.287, 2.235, 23.482], [1.726, 6.23, 18.237], [1.036, 2.234, 23.48], [7.713, 10.62, 15.876], [7.61, 0.421, 20.963], [7.539, 2.241, 25.066], [6.41, 9.132, 21.384], [7.559, 3.46, 17.802], [0.834, 5.543, 21.316], [9.152, 2.343, 21.413], [6.595, 5.466, 21.036], [4.874, 3.994, 23.968], [5.924, 2.082, 21.012], [3.436, 7.493, 25.489], [6.287, 9.241, 23.481], [5.11, 0.423, 21.835], [10.125, 0.494, 23.963], [7.539, 5.743, 25.066], [3.759, 9.243, 23.674], [0.996, 3.995, 25.434], [4.874, 7.495, 23.965], [6.247, 0.494, 25.437], [0.995, 0.493, 25.436], [8.165, 4.851, 16.439], [8.415, 0.508, 18.992], [8.066, 9.014, 14.823], [10.125, 7.494, 23.962], [0.562, 6.79, 16.804], [4.324, 1.529, 10.349], [8.726, 7.207, 18.624], [8.572, 1.685, 17.081], [3.158, 5.788, 13.303], [2.426, 1.412, 21.489], [1.14, 9.83, 15.328], [10.194, 0.573, 21.883], [5.866, 0.354, 15.47], [4.727, 10.831, 18.162], [1.58, 1.386, 15.979], [1.462, 1.993, 18.436], [5.907, 9.441, 13.266], [7.723, 9.684, 17.658], [5.156, 5.884, 17.075], [3.952, 2.349, 15.497], [8.59, 5.242, 12.928], [6.824, 3.802, 14.223], [10.412, 3.062, 15.478], [5.892, 3.373, 16.875], [9.459, 6.766, 14.915]]}, "run_times": ["melt and quench of 2 cells with the learned potential PET-MAD, 64 runs (165 atoms): 3,746 to 5,618 s each on 4 vCPUs (AMD EPYC).", "r²SCAN relaxation, 124 runs (165 atoms): 135 to 843 s each on 16 vCPUs (AMD EPYC, Intel Xeon).", "HSE06 single point, 4 runs (165 atoms): 507 to 550 s each on 16 vCPUs (AMD EPYC)."]}